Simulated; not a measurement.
{"formula": "Ca2Zn", "space_group": "I4/mmm", "property": "electric field gradients and quadrupole couplings", "method": {"name": "r²SCAN", "program": "dft", "known_error": "In our tests on 74 crystals, 83 quadrupole couplings of various elements lay typically 10% from the measured ones, and within 25% four times in five, though small ones can be far off."}, "notes": ["The gradients are for atoms at rest. Vzz is the tensor's principal value of largest size. A coupling is the size of eQVzz/h, for the isotope's tabulated quadrupole moment Q (Stone, IAEA, INDC(NDS)-0833, 2021)."], "caution": "Some of these results are doubtful; see the notes after them.", "structure": {"cell": {"a": 3.703, "c": 13.239}, "sites": [["Ca", "4e", 0, 0, 0.3661], ["Zn", "2a", 0, 0, 0]], "relaxed_in": "r²SCAN", "starting_structure": "a calculated one from the Open Quantum Materials Database"}, "values": {"sites": {"Ca": {"Vzz_1e21_V_per_m2": 0.24, "asymmetry": 0.0, "isotope": "43Ca", "quadrupole_coupling_size_MHz": 0.235, "highest_NQR_line_MHz": 0.05}, "Zn": {"Vzz_1e21_V_per_m2": -0.25, "asymmetry": 0.0, "Vzz_axis": "along c", "isotope": "67Zn", "quadrupole_coupling_size_MHz": 0.732, "highest_NQR_line_MHz": 0.22}}}, "ground_state": {"method": "r²SCAN", "program": "dft", "energy_above_hull_meV_per_atom": 0, "magnetic_order": "none"}, "notes_on_the_results": {"notes": ["At Zn, a coarser mesh of k-points changes the gradient by 10%.", "At Ca, a coarser mesh of k-points may change the gradient by up to a quarter, or by 0.04 × 10²¹ V/m² where it is small.", "The remaining notes are on the crystal's structure and ground state.", "Learned potentials relaxed some other structures of this formula and put them higher, and DFT didn't calculate them, so one may still be lower."]}, "run_times": {"this_property": ["r²SCAN single point with electric field gradients (3 atoms, 10,800 k-points): 11 s on 16 vCPUs (AMD EPYC).", "r²SCAN single point with electric field gradients (3 atoms, 4,608 k-points): 16 s on 4 vCPUs (AMD EPYC).", "Together these used 4.0 vCPU-minutes."]}}